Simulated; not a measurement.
{"material": "amorphous SiO₂/largely crystalline HfO₂ with an oxide layer of 50% Ac and 50% Zr", "family": "dipole layers between amorphous silica and largely crystalline hafnia", "design": {"dopant": "Zr", "codopant": "Ac", "share": 50}, "added_cations_1e14_per_cm2": {"Ac": 3.63, "Zr": 3.63}, "method": "Learned potentials made this structure. NEP89 quenched the two films, and PET-MAD relaxed them, and then, with every mass set to 25 u, melted the middle of the stack at 5000 K, held it at 3200 K for 4.5 ps, cooled it to 1400 K in 9 ps and then to 100 K, and relaxed it. r²SCAN at 500 eV (PAW, Γ point, dipole correction) then relaxed it for up to 12 steps, towards 0.12 eV/Å. Atoms tagged 0 stayed where the potentials put them, and those tagged 2 moved as one body. The undoped stacks' and crystalline oxides' values were calculated beforehand in the DFT code, with the same PAW files. A threshold shift is the vacuum step of a blank, which is the same stack with a layer of HfO₂, less this stack's.", "check_against_measurements": "This method missed its check: for six elements, differences between mean shifts were 0.32 V off, where 0.25 was allowed and predicting no change gives 0.44. That supports a large change's direction, and not its size. The other quantities are unchecked. No measured shift was compared for Ac. No measured shift was compared for Zr.", "limits": "There is no silicon channel, gate metal or fixed charge, and the layer was put at the interface by hand. The potentials have no explicit long-range electrostatics. PET-MAD's energies favour large dipoles more than r²SCAN's do, so it probably exaggerates differences between layers. The slab's free faces can set its gap. The melt's height is fixed by an assumed volume for each oxide, which the added thickness mostly repeats.", "note": "This is one small glass. Its step scatters from glass to glass by 0.6 to 1.2 V, depending on the layer, so only the mean of many is a prediction. A state's shares are as the DFT code divides it among the atoms, and another division would give other shares.", "zero_of_the_shifts": "The blank only adds HfO₂ to HfO₂, which should shift nothing, yet its vacuum step lies 0.26 ± 0.05 V from that of the stack with no layer, for an unknown cause. So the zero of these shifts is unsure by about that much, and those from the blank were mostly more negative than the measured ones.", "threshold_shift_of_all_cells_V": {"mean": -0.488, "standard_error": 0.071, "cells": 126, "mean_from_the_stack_with_no_layer": -0.225}, "r2SCAN": {"vacuum_step_hafnia_less_silica_eV": -0.81, "slab_gap_eV": 4.137, "highest_filled_state_shares": {"Si": 0.0, "O": 0.95, "Hf": 0.05, "Ac": 0.0, "Zr": 0.0}, "lowest_empty_state_shares": {"Si": 0.04, "O": 0.38, "Hf": 0.0, "Ac": 0.03, "Zr": 0.55}, "threshold_shift_V": -0.608, "largest_force_left_eV_per_angstrom": 0.777, "dopants": {"Ac": {"effective_coordination_number": 5.29, "oxygen_bond_angstrom": 2.51, "share_of_its_oxygens_on_Si": 0.65, "share_of_its_oxygens_on_Hf": 0.3}, "Zr": {"effective_coordination_number": 3.8, "oxygen_bond_angstrom": 1.992, "share_of_its_oxygens_on_Si": 0.44, "share_of_its_oxygens_on_Hf": 0.31}}, "Si_O_Si_bridges": 41, "oxygens_on_one_Si": 15, "O_O_bonds": 0}, "structure_from_the_learned_potentials": {"cell_angstrom": [10.5, 10.5, 30.0], "elements": "Si O O Si Si Si Si O O Si Si O Si O O O O O O Si O O Si O O O O Si O Si O Si O O O O O O Si O O O Si O Si O Si Si O Si O Si Si O O Si O O O O O O O Si O Si O O O O O O O O O Hf Hf Hf O O O Hf O Hf O Hf O Hf Hf Hf O O O Hf O O Hf Hf O O Hf Hf O O O Hf O O Hf O O Hf O O O O O Hf Hf O O Hf O O Hf O O Hf Hf O O O O O O O O O O O Hf O O O Ac O Ac O Ac O Zr O O Zr O O O O O O O Zr Ac Zr O O", "tags": "0001100000110101011101100110010111110111010011111000110111100100101010101212122222122221221121121121212111221112112121221122122221112112112111221111111111111111111111", "positions_angstrom": [[0.76, 0.581, 6.139], [4.452, 4.374, 8.305], [8.65, 3.185, 7.028], [7.097, 3.276, 12.403], [9.147, 4.459, 10.766], [4.683, 7.5, 6.838], [5.706, 1.906, 6.231], [0.191, 9.733, 6.845], [2.17, 0.05, 5.486], [8.631, 1.666, 6.439], [7.757, 7.131, 10.989], [3.863, 7.13, 10.829], [9.533, 9.768, 7.988], [5.043, 3.06, 10.512], [4.379, 6.017, 6.225], [10.213, 3.792, 11.831], [1.183, 1.844, 7.064], [3.542, 1.722, 9.321], [8.898, 6.002, 11.235], [1.198, 8.372, 15.676], [5.341, 3.475, 5.966], [5.467, 0.337, 10.181], [6.391, 6.019, 13.502], [3.704, 10.429, 7.741], [3.813, 7.754, 8.194], [2.131, 10.101, 18.476], [3.085, 4.465, 10.725], [9.352, 4.511, 7.632], [2.787, 3.875, 6.328], [9.89, 3.507, 13.435], [4.206, 8.718, 5.848], [7.171, 3.47, 17.149], [10.173, 9.764, 9.517], [7.504, 6.314, 14.558], [1.259, 9.918, 15.214], [10.138, 0.192, 11.894], [7.197, 1.58, 5.688], [8.345, 8.629, 11.118], [3.697, 3.469, 9.487], [6.544, 6.932, 12.084], [8.646, 0.603, 7.681], [7.746, 3.669, 10.98], [1.56, 3.396, 7.275], [2.054, 3.38, 8.82], [2.994, 7.925, 9.556], [6.215, 4.463, 13.058], [2.591, 5.951, 10.903], [5.024, 1.61, 11.261], [1.854, 6.721, 9.648], [7.62, 7.162, 7.987], [9.89, 1.242, 5.445], [4.726, 0.668, 8.771], [9.812, 9.345, 11.124], [6.268, 1.861, 12.369], [8.622, 8.436, 7.984], [1.312, 7.626, 12.871], [7.136, 6.902, 9.513], [5.614, 9.523, 13.298], [8.325, 2.988, 13.45], [9.582, 4.357, 9.228], [0.354, 4.46, 6.996], [1.825, 6.168, 12.313], [4.675, 0.869, 5.511], [4.265, 4.461, 6.68], [2.624, 8.57, 13.01], [3.661, 10.243, 6.116], [2.631, 9.38, 10.042], [8.454, 5.859, 7.403], [10.282, 4.695, 14.444], [5.608, 1.663, 7.848], [6.207, 4.818, 17.106], [6.298, 7.531, 7.1], [0.598, 1.869, 16.858], [6.515, 1.583, 24.552], [7.529, 8.579, 20.63], [5.077, 1.582, 23.027], [6.057, 1.559, 19.16], [10.332, 5.077, 23.022], [6.189, 10.331, 22.74], [8.96, 5.076, 24.491], [3.663, 6.837, 22.547], [10.327, 1.581, 23.024], [4.847, 3.352, 19.025], [5.075, 8.583, 23.032], [3.661, 10.335, 22.544], [7.662, 10.33, 24.124], [8.922, 3.322, 22.539], [3.334, 6.822, 20.431], [7.665, 6.829, 24.125], [7.666, 3.326, 24.122], [7.187, 10.295, 18.844], [5.296, 8.523, 17.13], [3.704, 8.587, 24.504], [0.812, 5.075, 19.197], [7.525, 5.089, 20.699], [8.915, 6.832, 22.54], [3.359, 10.302, 20.4], [8.66, 10.326, 20.384], [1.263, 8.582, 24.552], [10.061, 5.07, 20.89], [2.412, 6.832, 24.129], [8.721, 3.334, 20.476], [6.198, 3.33, 22.731], [10.084, 10.363, 18.917], [10.05, 8.573, 20.817], [3.379, 3.305, 20.394], [0.949, 3.329, 22.731], [6.521, 5.078, 24.552], [0.736, 1.656, 19.026], [4.662, 10.47, 18.802], [1.99, 6.817, 18.831], [2.414, 3.329, 24.126], [2.821, 4.291, 15.648], [9.914, 6.778, 18.941], [0.942, 6.831, 22.738], [4.789, 8.587, 20.728], [0.94, 10.332, 22.738], [8.615, 6.857, 20.46], [2.41, 10.333, 24.128], [8.956, 8.581, 24.495], [7.233, 6.839, 18.78], [6.075, 8.568, 19.079], [3.705, 1.582, 24.501], [3.67, 3.328, 22.543], [6.036, 5.102, 19.324], [6.19, 6.832, 22.741], [1.269, 5.079, 24.552], [10.326, 8.582, 23.024], [5.081, 5.079, 23.028], [2.28, 5.064, 20.668], [7.379, 3.422, 18.815], [2.216, 8.61, 20.583], [8.912, 10.332, 22.538], [4.778, 5.097, 20.932], [4.782, 1.521, 20.854], [6.516, 8.581, 24.555], [2.237, 1.499, 20.437], [8.502, 3.774, 16.36], [1.263, 1.585, 24.553], [7.521, 1.61, 20.572], [0.722, 8.52, 19.064], [10.055, 1.596, 20.844], [3.709, 5.08, 24.497], [8.955, 1.576, 24.497], [6.345, 0.689, 14.834], [2.73, 8.04, 16.118], [8.912, 6.221, 16.441], [10.036, 3.332, 18.978], [1.709, 0.937, 10.811], [8.577, 0.106, 15.351], [1.034, 3.754, 15.911], [0.694, 7.468, 14.385], [0.287, 8.193, 11.761], [4.538, 8.157, 12.684], [4.665, 6.615, 18.889], [0.186, 8.206, 16.909], [3.688, 1.197, 12.027], [0.509, 5.181, 17.112], [6.424, 2.039, 17.002], [4.216, 0.516, 15.771], [2.035, 3.39, 18.77], [3.686, 9.75, 17.021], [4.124, 6.048, 16.454], [10.342, 0.757, 15.348], [4.913, 6.596, 13.962], [0.306, 2.304, 14.079]]}, "structure_after_r2SCAN": {"cell_angstrom": [10.5, 10.5, 30.0], "elements": "Si O O Si Si Si Si O O Si Si O Si O O O O O O Si O O Si O O O O Si O Si O Si O O O O O O Si O O O Si O Si O Si Si O Si O Si Si O O Si O O O O O O O Si O Si O O O O O O O O O Hf Hf Hf O O O Hf O Hf O Hf O Hf Hf Hf O O O Hf O O Hf Hf O O Hf Hf O O O Hf O O Hf O O Hf O O O O O Hf Hf O O Hf O O Hf O O Hf Hf O O O O O O O O O O O Hf O O O Ac O Ac O Ac O Zr O O Zr O O O O O O O Zr Ac Zr O O", "tags": "0001100000110101011101100110010111110111010011111000110111100100101010101212122222122221221121121121212111221112112121221122122221112112112111221111111111111111111111", "positions_angstrom": [[0.76, 0.581, 6.139], [4.452, 4.374, 8.305], [8.65, 3.185, 7.028], [7.371, 3.134, 12.386], [9.229, 4.535, 10.753], [4.683, 7.5, 6.838], [5.706, 1.906, 6.231], [0.191, 9.733, 6.845], [2.17, 0.05, 5.486], [8.631, 1.666, 6.439], [7.695, 7.087, 10.993], [3.853, 6.969, 10.763], [9.533, 9.768, 7.988], [5.146, 3.028, 10.411], [4.379, 6.017, 6.225], [10.407, 3.928, 11.705], [1.183, 1.844, 7.064], [3.513, 1.63, 9.476], [8.937, 6.062, 11.212], [0.966, 8.159, 15.389], [5.341, 3.475, 5.966], [5.561, 0.302, 10.104], [6.448, 5.817, 13.447], [3.704, 10.429, 7.741], [3.813, 7.754, 8.194], [1.936, 9.74, 18.174], [3.114, 4.323, 10.76], [9.352, 4.511, 7.632], [2.787, 3.875, 6.328], [10.202, 3.392, 13.236], [4.206, 8.718, 5.848], [6.952, 3.114, 16.831], [10.037, 9.838, 9.574], [7.637, 6.344, 14.322], [0.87, 9.683, 14.891], [10.019, -0.001, 12.164], [7.197, 1.58, 5.688], [8.222, 8.604, 11.204], [3.696, 3.386, 9.475], [6.448, 6.668, 11.98], [8.646, 0.603, 7.681], [7.87, 3.708, 10.982], [1.56, 3.396, 7.275], [2.054, 3.38, 8.82], [2.99, 7.832, 9.54], [6.441, 4.206, 13.166], [2.579, 5.796, 10.808], [5.239, 1.6, 11.17], [1.875, 6.593, 9.556], [7.62, 7.162, 7.987], [9.89, 1.242, 5.445], [4.726, 0.668, 8.771], [9.692, 9.314, 11.131], [6.58, 1.741, 12.157], [8.622, 8.436, 7.984], [1.196, 7.522, 12.666], [7.123, 6.894, 9.495], [5.532, 9.19, 12.971], [8.685, 2.734, 13.266], [9.582, 4.357, 9.228], [0.354, 4.46, 6.996], [1.802, 6.074, 12.194], [4.675, 0.869, 5.511], [4.265, 4.461, 6.68], [2.489, 8.509, 12.837], [3.661, 10.243, 6.116], [2.667, 9.272, 10.065], [8.454, 5.859, 7.403], [10.454, 4.409, 14.438], [5.608, 1.663, 7.848], [5.976, 4.445, 16.839], [6.298, 7.531, 7.1], [0.336, 1.419, 16.435], [6.334, 1.163, 24.219], [7.371, 8.16, 20.32], [4.896, 1.162, 22.694], [5.903, 1.152, 18.83], [10.151, 4.657, 22.689], [6.008, 9.911, 22.407], [8.778, 4.656, 24.158], [3.482, 6.417, 22.214], [10.146, 1.161, 22.691], [4.708, 2.937, 18.743], [4.893, 8.163, 22.699], [3.48, 9.915, 22.211], [7.481, 9.91, 23.792], [8.74, 2.902, 22.206], [3.201, 6.432, 20.119], [7.484, 6.409, 23.792], [7.484, 2.906, 23.79], [7.014, 9.875, 18.533], [5.069, 8.165, 16.852], [3.522, 8.167, 24.171], [0.71, 4.65, 18.879], [7.384, 4.668, 20.394], [8.734, 6.412, 22.207], [3.183, 9.919, 20.094], [8.476, 9.916, 20.055], [1.082, 8.162, 24.219], [9.913, 4.644, 20.566], [2.231, 6.412, 23.796], [8.589, 2.92, 20.128], [6.017, 2.91, 22.398], [9.9, 9.929, 18.606], [9.885, 8.139, 20.491], [3.225, 2.86, 20.054], [0.767, 2.909, 22.398], [6.339, 4.658, 24.219], [0.552, 1.194, 18.622], [4.481, 10.114, 18.504], [1.902, 6.446, 18.522], [2.233, 2.909, 23.793], [3.0, 3.704, 15.42], [9.823, 6.321, 18.626], [0.76, 6.411, 22.406], [4.626, 8.187, 20.414], [0.758, 9.912, 22.405], [8.476, 6.436, 20.124], [2.229, 9.913, 23.795], [8.774, 8.161, 24.162], [7.116, 6.432, 18.482], [5.921, 8.131, 18.766], [3.524, 1.162, 24.168], [3.489, 2.908, 22.21], [5.904, 4.694, 19.022], [6.009, 6.412, 22.408], [1.087, 4.659, 24.219], [10.145, 8.162, 22.691], [4.9, 4.659, 22.695], [2.15, 4.624, 20.306], [7.245, 3.034, 18.484], [2.057, 8.224, 20.28], [8.73, 9.912, 22.205], [4.623, 4.691, 20.612], [4.603, 1.11, 20.546], [6.334, 8.161, 24.222], [2.045, 1.101, 20.085], [8.246, 3.392, 15.979], [1.081, 1.165, 24.22], [7.357, 1.213, 20.242], [0.576, 8.116, 18.761], [9.886, 1.183, 20.491], [3.528, 4.66, 24.164], [8.774, 1.156, 24.164], [5.988, 0.53, 14.476], [2.522, 7.829, 15.735], [9.001, 5.766, 16.157], [9.916, 2.938, 18.623], [1.963, 0.585, 11.451], [8.316, -0.046, 14.838], [1.229, 3.24, 15.798], [0.476, 7.26, 14.096], [0.261, 8.13, 11.51], [4.396, 7.803, 12.682], [4.57, 6.247, 18.621], [0.046, 7.858, 16.658], [4.096, 1.194, 12.218], [0.706, 4.817, 16.833], [6.2, 1.674, 16.72], [3.88, 0.191, 15.444], [1.915, 2.921, 18.335], [3.495, 9.426, 16.744], [3.842, 5.739, 16.28], [10.034, 0.612, 14.639], [4.94, 6.265, 13.942], [0.72, 2.151, 13.612]]}, "run_times": ["melt and quench of 2 cells with the learned potential PET-MAD, 64 runs (166 atoms): 3,029 to 5,940 s each on 4 vCPUs (AMD EPYC, Intel Xeon).", "r²SCAN relaxation, 128 runs (166 atoms): 300 to 3,095 s each on 16 vCPUs (AMD EPYC, Intel Xeon).", "HSE06 single point, 4 runs (166 atoms): 790 to 1,558 s each on 16 vCPUs (AMD EPYC, Intel Xeon)."]}